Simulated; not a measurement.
{"formula": "Bi2Te2O5(TeO3)2", "space_group": "P2_1/c", "property": "point defect", "of": {"defect": "Te on Bi's site", "site": ["Bi", "4e", 0.143, 0.1183, 0.0778]}, "method": {"name": "r²SCAN supercell at one k-point, searched from several starting structures in PBEsol, corrected for its size, and set against HSE06's band edges", "program": "VASP 6.6.1, with our DFT code for the band edges and the permittivity, and pydefect 0.10.1 for the correction", "known_error": "This sort of defect wasn't checked systematically, but donors' levels deeper than 0.1 eV were 0.4 eV from measured ones on average, and anion vacancies' 0.6 eV; formation energies were 0.5 eV off for Schottky and Frenkel pairs, nearly all in halides, and a like calculation of neutral oxygen vacancies was 0.8 eV off."}, "notes": ["Places off the site weren't searched at a charge of +1, and so small an ion may lie lower at one. Only the nearest neighbours are listed, so longer bonds may be left out. In such a compound of Bi, HSE06's gap may be too wide as well as too narrow, and the levels' depths err with it. The edges' error also passes into the formation energies of charged states, and of those with a shallow or localised carrier.", "The remaining notes are on the crystal's structure and ground state.", "Without spin–orbit coupling, the gap in r²SCAN of a compound of Pb, Bi or Po can be far wider than the real one, as it is in PbTe and Bi₂Te₃.", "With spin–orbit coupling a gap in r²SCAN is usually too narrow, so it needn't be nearer the real one than the gap without."], "caution": "Some of these results are doubtful; see the notes after them.", "structure": {"cell": {"a": 7.019, "b": 8.015, "c": 19.64, "beta": 105.76}, "sites": [["Bi", "4e", 0.143, 0.1183, 0.0778], ["Bi", "4e", 0.347, 0.6106, 0.915], ["Te", "4e", 0.0351, 0.1643, 0.2542], ["Te", "4e", 0.1827, 0.6431, 0.0722], ["Te", "4e", 0.3395, 0.1197, 0.926], ["Te", "4e", 0.4874, 0.0846, 0.7424], ["O", "4e", 0.0571, 0.6762, 0.9702], ["O", "4e", 0.0637, 0.6466, 0.3444], ["O", "4e", 0.0991, 0.0717, 0.958], ["O", "4e", 0.2062, 0.5226, 0.7666], ["O", "4e", 0.2077, 0.154, 0.7493], ["O", "4e", 0.2439, 0.169, 0.3925], ["O", "4e", 0.321, 0.6544, 0.5836], ["O", "4e", 0.3673, 0.519, 0.0373], ["O", "4e", 0.3856, 0.6033, 0.1885], ["O", "4e", 0.4616, 0.1724, 0.0218], ["O", "4e", 0.4765, 0.224, 0.6649]], "relaxed_in": "r²SCAN", "starting_structure": "a measured one from the Crystallography Open Database"}, "values": {"host_band_gap_eV": 4.07, "stable_charges": [1], "further_charges_may_be_stable": true, "transition_levels": [], "formation_energy_with_fermi_level_at_valence_band_top_eV": {"+1": -1.87}, "formation_energy_with_fermi_level_in_mid_gap_eV": 0.16, "growth_for_these_energies": {"favours_the_defect": "most", "chemical_potentials_from_elements_at_0_K_eV": {"Te": 0.0, "Bi": -1.25}, "in_equilibrium_with": ["elemental Te", "solid TeO₂ from the Materials Project"]}, "opposite_growth": {"chemical_potentials_from_elements_at_0_K_eV": {"Te": -0.74, "Bi": -1.67}, "in_equilibrium_with": ["solid Bi₂O(TeO₃)₂ from the Materials Project", "solid BiTeO₄ from the Materials Project"], "adds_to_formation_energy_eV": 0.32}}, "ground_state": {"method": "r²SCAN", "program": "our DFT code", "energy_above_hull_meV_per_atom": 0, "magnetic_order": "none"}, "notes_on_the_results": {"notes": ["Charges from +1 to −1 were calculated, in a supercell of 136 atoms whose images lie 10.7 Å apart. There, at one mean-value k-point, away from Γ, VASP relaxed ten defect structures with PBEsol, and then, with r²SCAN, the best at each charge that the defect held. A relaxation stops, often at its first step in the second functional, once it is predicted to gain under 4 meV more in the first or 8 meV in the second, and that gain is counted. One that runs out of steps may have up to 50 meV left. The size correction (after Kumagai and Oba) uses a static permittivity of 25 to 30 by axis. Of two sites it is on the one that is lowest at a charge of +1, by 0.43 eV in PBEsol. Its other charges were started only there, and on another site its levels may differ.", "Aligned by the mean electrostatic potential, HSE06's valence-band top lies 0.50 eV below r²SCAN's, and its conduction-band bottom 0.27 eV above r²SCAN's, whose gap is 3.30 eV with the supercell's settings. These values leave out spin–orbit coupling, which narrows the ground state's gap by 0.27 eV. Unless it is said below, a deep level stays put while those edges move, so its depth changes by that edge's shift.", "At a charge of +1, it has 5 O at 1.93 to 2.53 Å, where Bi had 5 O at 2.20 to 2.51 Å, and lies 0.3 Å off the site. At a charge of −1, it has 2 O at 2.02 to 2.10 Å, where Bi had 5 O at 2.20 to 2.51 Å (of which 3 O are now 2.57 to 3.34 Å away), and lies 0.7 Å off the site, and 2 O atoms have moved 0.6 to 0.8 Å off their sites.", "The following capture's numbers are only for information, and aren't settled, since the energy of one of its two charges isn't. At a charge of 0 the defect can capture a hole from the valence-band top, which frees 3.14 eV. The atoms then move, by 6.1 amu^½ Å in mass-weighted distance, and give 1.69 eV to phonons, so the emission peaks at 1.45 eV. Of that relaxation, 0.23 eV is the correction for the cell's size, mostly for the ions' polarisation beyond it. The motion and its forces are only those within the cell. By the forces that set off that motion, the phonons' mean energy is 44 meV, and so the Huang–Rhys factor is 38. That makes the band 0.64 eV wide at half its height in the cold, and 0.77 eV at 300 K. The two states' parabolas cross 0.31 eV up, which is the classical barrier to capture without light. Any error in HSE06's gap passes into these energies. This capture is at the level (+1/0), 3.14 eV above the valence-band top and 0.92 eV below the conduction-band bottom. That isn't among the levels above, since the state at a charge of 0 misses being stable by 0.07 eV where it comes nearest. In that state the electron traps itself. 52% of its orbital is on one Te, with 21% in all on two O nearby. The Te's 5 bonds to O, of 1.93 to 2.53 Å, lengthen by between 0.00 and 0.42 Å. The Te moves 0.31 Å relative to those neighbours. Two other bonds of 2.18 to 2.54 Å, each between one O and one Te, shorten by between 0.21 and 0.32 Å.", "At a charge of −1, but for the move of the conduction-band bottom to HSE06's, electrons are bound hardly more deeply than in the perfect crystal, if at all, and may lie on the host. So that charge isn't counted. Whether a charge more negative than +1 is stable isn't known, since that turns on an energy that this method can't give.", "These numbers aren't settled, and are only for information. With the Fermi level at the valence-band top, the formation energy came out at 1.27 eV at a charge of 0 and 4.27 eV at −1. Counted from the valence-band top, the runs put the level (+1/−1) at 3.07 eV.", "O₂ is taken as no richer than at 1000 K and 1 bar, and all else is at 0 K. With the Fermi level less than 1.87 eV above the valence-band top its energy is below zero, so it would form until it had pushed the Fermi level back.", "The remaining notes are on the crystal's structure and ground state.", "The ground state's band edges weren't searched for again with spin–orbit coupling, so its gap with that may be too wide."]}, "run_times": {"this_property": ["Our DFT code, r²SCAN single point (68 atoms, 12 k-points): 15 s on 16 vCPUs (AMD EPYC).", "Our DFT code, HSE06 single point with band energies (68 atoms, 4 k-points, bands at 3 k-points): 6.6 min on 32 vCPUs (AMD EPYC).", "Our DFT code, r²SCAN single point with band energies (68 atoms, 24 k-points, bands at 4 k-points): 29 s on 16 vCPUs (AMD EPYC).", "Our DFT code, r²SCAN DFPT Γ-point phonons, permittivity and Born charges with their ground state (68 atoms, 12 k-points, further k-points of its own for the field's response): 11 min on 16 vCPUs (AMD EPYC).", "Our DFT code, r²SCAN DFPT Γ-point phonons with their ground state (68 atoms, 40 k-points): 42 min on 16 vCPUs (AMD EPYC).", "pydefect, finite-size charge corrections, 17 runs: 2 to 9 s each on 4 vCPUs (AMD EPYC), summing to 65 s.", "Its runs, timed or not, include those on the perfect crystal, and any on an element, but not those behind its hull of competing phases."]}}